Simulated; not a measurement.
{"formula": "V3Mn2Al2", "space_group": "R-3m", "property": "plasma frequency and Fermi velocity", "method": {"name": "r²SCAN", "program": "The DFT code and BoltzTraP2 26.3.1", "known_error": "In our tests on 28 metals, its plasma frequencies missed the measured ones by 13% in the median and were mostly too high, most of all in the magnets Fe and FeSn, at 1.7 and 2.6 times the measured."}, "notes": ["BoltzTraP2 interpolated the bands from 338 irreducible k-points. The sums over the Fermi surface are at 300 K, without spin–orbit coupling. The plasma frequency is Drude's, unscreened. All electrons are taken to have one mean free path λ, which isn't calculated. Correlations that make electrons heavier are left out.", "These are the figures of the magnetic order that is given, and can change much with that order.", "The remaining notes are on the crystal's structure and ground state.", "r²SCAN can give a metal moments that are too large, or that the real one lacks, and can choose the wrong order.", "r²SCAN's large moments on V made several metals' volumes over 5% too large in our tests."], "values": {"plasma_frequency_eV": 1.51, "rms_fermi_velocity_1e5_m_per_s": 2.65, "resistivity_times_mean_free_path_1e-16_ohm_m2": 63.7, "lowest_plasma_frequency_eV": 1.39, "highest_plasma_frequency_eV": 1.56, "resistivity_times_mean_free_path_along_best_axis_1e-16_ohm_m2": 63.3, "resistivity_times_mean_free_path_along_worst_axis_1e-16_ohm_m2": 63.8}, "structure": {"cell": {"a": 4.261, "c": 18.21}, "sites": [["V", "3a", 0, 0, 0], ["V", "6c", 0, 0, 0.1487], ["Mn", "6c", 0, 0, 0.2856], ["Al", "6c", 0, 0, 0.4269]], "relaxed_in": "r²SCAN", "starting_structure": "a calculated one from the Alexandria database"}, "ground_state": {"method": "r²SCAN", "program": "dft", "energy_above_hull_meV_per_atom": 11, "magnetic_order": "antiferromagnetic"}, "notes_on_the_results": {"notes": ["The plasma frequency is 1.56 eV in the ab plane and 1.39 along c, with a root mean square of 1.51. On their own k-mesh, these sums have 0.17 states per eV and atom at the Fermi level.", "The resistivity times λ is 63.8 × 10⁻¹⁶ Ω m² in the ab plane and 63.3 along c, with a harmonic mean of 63.7."]}, "run_times": {"this_property": ["r²SCAN single point with band energies, 5 runs (14 atoms, 578 k-points, spin-polarised): from 15 s (bands at 49 k-points) to 49 s (bands at 320 k-points) on 16 vCPUs (AMD EPYC), summing to 2.8 min.", "BoltzTraP2, band interpolation and Boltzmann transport, 3 runs (14 atoms): from 5 s (10 bands, 49 irreducible k-points) to 6 s (12 bands, 338 irreducible k-points) on 4 vCPUs (AMD EPYC), summing to 17 s.", "Together these used 45 vCPU-minutes."]}}